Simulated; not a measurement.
{"title": "Fe dissolved in C49 TiSi₂", "series": ["Fe in silicides, between the sites", "Fe in silicides, on a metal's site", "Fe in silicides, on a non-metal's site", "Guests in C49 TiSi₂, between the sites", "Guests in C49 TiSi₂, on the Si site", "Guests in C49 TiSi₂, on the Ti site"], "method": "Plane-wave PAW DFT in our DFT code, in a neutral periodic cell of the ideal crystal, of fixed size, at 0 K, with no zero-point energy or spin–orbit coupling. The learned potentials PET-MAD-S 1.6 and PET-OMat-S 1.0 proposed starting structures, and give none of the values. r²SCAN relaxed them with quicker settings: a 2×2×2 k-mesh, a smearing of 0.2 eV, coarser grids, larger cores for a host's late metals, and plane waves that fade out around 390 eV. r²SCAN's energies are single points at those structures, on a 5×5×5 mesh (interpolated from a coarser one) with that cutoff at 510 eV and a search for lower electronic and magnetic states, and are extrapolated from a smearing of 0.1 eV to none. PBEsol, RPBE and optB86b-vdW gave single points on the coarse mesh, with spin only where r²SCAN has moments and with those structures stretched to each one's own lattice, and take r²SCAN's correction for the mesh.", "definitions": "A solution energy is that of putting one guest atom in the crystal, and is positive where that costs energy. The guest comes from body-centred cubic Fe, whose atoms' moments, in μB, are 2.6 in r²SCAN, 2.1 in PBEsol, 2.2 in RPBE and 2.1 in optB86b-vdW. A removed host atom goes to a reservoir at either of two limits. Each is where the host meets that pure element (hexagonal close-packed Ti; diamond-cubic Si) or, if that comes first, where the other element's vacancies cost nothing. Each method has its own limits, which are named as in r²SCAN. These are outer bounds, which ignore antisites, the host's other compounds and any that the guest would form. A relaxation volume is by how much the defect would swell the crystal at a fixed shape (which the bulk modulus also assumes), from the cell's pressure. The strain energy is roughly what that swelling would take off the solution energy, and hasn't been taken off. A route's highest saddle includes the making of any vacancy, and so is its activation energy in equilibrium, along its easiest direction. Routes and sites that aren't listed aren't compared, and may be lower.", "known_errors": "These solution energies haven't been checked against measurements. Interstitials' barriers in compounds haven't been checked against measurements. In compounds, activation energies were on average 51% off the measured ones, and 9 of 10 were too high. That misses our mark for the values. In tests, a final mesh 1.6 times as dense moved 9 solution energies by 0.03 eV on average (0.9% of their size, and 0.06 eV at most). Cells of twice the size moved 15 solution energies by 0.05 eV on average (1.4% of their size, and 0.19 eV at most). VASP in our DFT code's place moved 9 solution energies by 0.01 eV on average (0.3% of their size, and 0.03 eV at most).", "doubts": ["Some of these results are doubtful; see the notes after them."], "host": {"name": "C49 TiSi₂", "structure": "ZrSi₂ type (C49)", "space_group": "Cmcm (63)", "r²SCAN lattice constants, Å": [3.527, 13.514, 3.565], "r²SCAN bulk modulus, GPa": 139, "supercell": "120 sites, at least 13.2 Å from their images", "formation energy, eV per atom": {"r²SCAN": -0.55, "PBEsol": -0.67, "RPBE": -0.52, "optB86b-vdW": -0.57}, "r²SCAN mean Bader charges, e": {"Ti": 1.25, "Si": -0.62}, "r²SCAN chemical potentials, in eV from the pure elements'": {"Ti-rich (where Si vacancies cost nothing)": {"Ti": -0.25, "Si": -0.7}, "Si-rich": {"Ti": -1.66, "Si": 0.0}}}, "sites": {"on the Ti site": {"solution energy, eV": {"against pure Ti": {"r²SCAN": 2.79, "PBEsol": 2.45, "RPBE": 2.34, "optB86b-vdW": 2.47}, "Ti-rich (where Si vacancies cost nothing)": {"r²SCAN": 2.55, "PBEsol": 2.45, "RPBE": 2.15, "optB86b-vdW": 2.47}, "Si-rich": {"r²SCAN": 1.14, "PBEsol": 0.44, "RPBE": 0.78, "optB86b-vdW": 0.78}}, "agreement": "r²SCAN, PBEsol, RPBE and optB86b-vdW put its value against pure Ti from 2.34 to 2.79 eV, a spread of 16% of r²SCAN's value.", "in r²SCAN": {"guest's nearest atoms' distances, Å": {"Si": [2.52, 2.52, 2.52, 2.52, 2.56, 2.56, 2.57, 2.57, 2.94, 2.94]}, "guest's Bader charge, e": 0.27, "guest's Bader volume, Å³": 11.4, "guest's moment, μB": 2.39, "relaxation volume, Å³": -2.7, "those distances in the perfect crystal, Å": {"Si": [2.58, 2.58, 2.58, 2.58, 2.66, 2.66, 2.66, 2.66, 2.81, 2.81], "Ti": [3.31, 3.31]}, "guest's distance from the site, Å": 0.19, "largest move of a host atom, Å": 0.07, "strain energy of the fixed cell, eV": 0.0, "atoms around the guest (x y z from it, Å)": "Si 0.00 -1.78 1.78; Si 1.77 -1.80 -0.01; Si -1.77 -1.80 -0.01; Si 0.00 -1.78 -1.79; Si 1.71 0.76 1.74; Si -1.71 0.76 1.74; Si 1.71 0.76 -1.76; Si -1.71 0.76 -1.76; Si 1.74 2.37 -0.01; Si -1.74 2.37 -0.01; Ti 0.00 2.98 1.78; Ti 0.00 2.98 -1.80"}}, "on the Si site": {"solution energy, eV": {"against pure Si": {"r²SCAN": 0.46, "PBEsol": 0.81, "RPBE": 0.46, "optB86b-vdW": 0.63}, "Ti-rich (where Si vacancies cost nothing)": {"r²SCAN": -0.25, "PBEsol": -0.19, "RPBE": -0.23, "optB86b-vdW": -0.22}, "Si-rich": {"r²SCAN": 0.46, "PBEsol": 0.81, "RPBE": 0.46, "optB86b-vdW": 0.63}}, "agreement": "r²SCAN, PBEsol, RPBE and optB86b-vdW put its value against pure Si from 0.46 to 0.81 eV, a spread of 76% of r²SCAN's value.", "in r²SCAN": {"guest's nearest atoms' distances, Å": {"Si": [2.45, 2.45, 2.71, 2.71, 2.74, 2.74], "Ti": [2.6, 2.6, 2.6, 2.6, 3.17, 3.17]}, "guest's Bader charge, e": -0.11, "guest's Bader volume, Å³": 13.0, "guest's moment, μB": 2.61, "relaxation volume, Å³": 1.2, "those distances in the perfect crystal, Å": {"Si": [2.38, 2.38], "Ti": [2.58, 2.58, 2.58, 2.58, 2.81, 2.81]}, "guest's distance from the site, Å": 0.44, "largest move of a host atom, Å": 0.25, "strain energy of the fixed cell, eV": 0.0, "atoms around the guest (x y z from it, Å)": "Si 0.00 1.80 1.66; Si 0.00 1.80 -1.66; Ti 1.82 -0.15 1.86; Ti -1.82 -0.15 1.86; Ti 1.82 -0.15 -1.86; Ti -1.82 -0.15 -1.86; Si 1.74 -2.08 0.00; Si -1.74 -2.08 0.00; Si 0.00 -2.10 1.77; Si 0.00 -2.10 -1.77; Ti -1.79 2.62 0.00; Ti 1.79 2.62 0.00", "each Wyckoff site's energy over the lowest, with the quicker settings, eV": [["4c", 0.0], ["4c", 0.06]]}}, "added, as an interstitial": {"solution energy, eV": {"r²SCAN": 0.4, "PBEsol": -0.03, "RPBE": 0.0, "optB86b-vdW": -0.03}, "agreement": "r²SCAN, PBEsol, RPBE and optB86b-vdW put it from -0.03 to 0.40 eV, a spread of 108% of r²SCAN's value, and differ on its sign.", "in r²SCAN": {"form": "The guest lies off the sites, 1.88 Å from the nearest.", "guest's nearest atoms' distances, Å": {"Si": [2.11, 2.12, 2.12, 2.13, 2.13]}, "guest's Bader charge, e": -1.86, "guest's Bader volume, Å³": 14.5, "guest's moment, μB": 0.0, "relaxation volume, Å³": 14.4, "atoms around the guest (x y z from it, Å)": "Si 0.00 2.11 0.00; Si -1.98 -0.76 0.00; Si 1.98 -0.76 0.00; Si 0.00 -0.78 1.98; Si 0.00 -0.78 -1.98; Ti 0.00 -2.75 0.00; Ti -1.77 1.27 1.81; Ti -1.77 1.27 -1.81; Ti 1.77 1.27 1.81; Ti 1.77 1.27 -1.81", "strain energy of the fixed cell, eV": 0.05}}}, "compared": {"Ti-rich (where Si vacancies cost nothing)": {"lowest of these sites": {"r²SCAN": "Si site", "PBEsol": "Si site", "RPBE": "Si site", "optB86b-vdW": "Si site"}, "each route's highest saddle over the guest on its lowest site, eV": {"as an interstitial": {"r²SCAN": 4.68, "PBEsol": 3.98, "RPBE": 3.94, "optB86b-vdW": 3.83}, "by Ti vacancies": {"r²SCAN": 9.44, "PBEsol": 9.39, "RPBE": 8.2, "optB86b-vdW": 9.05}}, "lowest of these routes": {"r²SCAN": "as an interstitial", "PBEsol": "as an interstitial", "RPBE": "as an interstitial", "optB86b-vdW": "as an interstitial"}}, "Si-rich": {"lowest of these sites": {"r²SCAN": "interstitial", "PBEsol": "interstitial", "RPBE": "interstitial", "optB86b-vdW": "interstitial"}, "each route's highest saddle over the guest on its lowest site, eV": {"as an interstitial": {"r²SCAN": 4.04, "PBEsol": 3.82, "RPBE": 3.71, "optB86b-vdW": 3.64}, "by Ti vacancies": {"r²SCAN": 5.98, "PBEsol": 5.2, "RPBE": 5.21, "optB86b-vdW": 5.48}}, "lowest of these routes": {"r²SCAN": "as an interstitial", "PBEsol": "as an interstitial", "RPBE": "as an interstitial", "optB86b-vdW": "as an interstitial"}}}, "notes_on_the_results": {"doubts": ["The route as an interstitial has doubts, which its own record lists.", "The route by Ti vacancies has doubts, which its own record lists."]}, "run_times": ["r²SCAN relaxation of the perfect supercell, in our DFT code (120 atoms): 64 s on 16 vCPUs (AMD EPYC).", "r²SCAN single points at the full cutoff, on the fine mesh with a search for lower electronic states, and on the coarse mesh, in our DFT code, 9 runs (120 to 121 atoms): 28 to 53 s each on one H100.", "single points in PBEsol, RPBE, optB86b-vdW, in our DFT code, 4 runs (120 to 121 atoms): 10 to 76 s each on one H100.", "relaxations of a reference crystal or molecule in each functional, in our DFT code, 8 runs (2 to 8 atoms): 6 to 86 s each on 8 vCPUs (AMD EPYC).", "a search for single sites' forms with the learned potential PET-OMat-S 1.0, which only proposes structures, 2 runs (120 atoms): 103 to 123 s each on 4 vCPUs (AMD EPYC).", "r²SCAN relaxations of one site, in our DFT code, 2 runs (120 atoms): 245 to 355 s each on 8 vCPUs (AMD EPYC).", "a search for forms and paths with the learned potential PET-OMat-S 1.0, which only proposes structures (121 atoms): 754 s on 8 vCPUs (AMD EPYC).", "a stretch of the search for the lowest path, which is many r²SCAN relaxations and elastic bands, in our DFT code, 2 runs (121 atoms): 433 to 2,034 s each on one H100.", "a search for forms and paths with the learned potential PET-MAD-S 1.6, which only proposes structures (121 atoms): 3,374 s on 8 vCPUs (AMD EPYC)."]}